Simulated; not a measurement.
{"formula": "Sr2Pd5Ag5", "space_group": "Pmmm", "property": "Bader charges", "method": {"name": "r²SCAN, with Bader's analysis of the density", "program": "our DFT code", "known_error": "In our tests on over 100 crystals, our DFT code's and VASP's mean charges of an element differed by 0.01 e in the median, and by about 0.3 e at most, in perchlorates, where our DFT code's match a calculation with all the electrons."}, "notes": ["A Bader charge is not an oxidation state: in a salt it's usually smaller, and in an alloy it also counts how the atoms share the space.", "Our own script averages the atoms' charges, and gives any maximum of the density on a bond between two like atoms of a non-metal or metalloid to those atoms.", "Electrons between the atoms, as in an electride, count as an atom's unless the density has a maximum there."], "values": {"mean_charges_e": {"Sr": 1.46, "Pd": -0.42, "Ag": -0.16}, "mean_basin_volumes_Å3": {"Sr": 19.0, "Pd": 21.0, "Ag": 19.2}}, "structure": {"cell": {"a": 4.458, "b": 5.569, "c": 9.629}, "sites": [["Sr", "1a", 0, 0, 0], ["Sr", "1g", 0, 0.5, 0.5], ["Pd", "1d", 0.5, 0, 0.5], ["Pd", "4v", 0.5, 0.2493, 0.2511], ["Ag", "1f", 0.5, 0.5, 0], ["Ag", "2q", 0, 0, 0.3334], ["Ag", "2r", 0, 0.5, 0.1727]], "relaxed_in": "r²SCAN", "starting_structure": "a calculated one from the Alexandria database"}, "ground_state": {"method": "r²SCAN", "program": "our DFT code", "energy_above_hull_meV_per_atom": 14, "magnetic_order": "none"}, "run_times": {"this_property": ["Our DFT code, r²SCAN single point with Bader charges (12 atoms, 378 k-points): 13 s on 16 vCPUs (AMD EPYC)."]}}